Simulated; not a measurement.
{"title": "Selective deposition: the packing of a layer of SiMe₃(NHSiMe₃) [hexamethyldisilazane] on amorphous Al₂O₃ with 7.2 OH per nm²", "series": [{"series": "Selective deposition: a layer of SiMe₃(NHSiMe₃) [hexamethyldisilazane] on each surface", "what_changes": "the surface"}, {"series": "Selective deposition: a layer of each inhibitor on amorphous Al₂O₃ with 7.2 OH per nm²", "what_changes": "the inhibitor"}], "layer": "a layer of SiC₃H₉ from SiMe₃(NHSiMe₃), held by Si–O bonds, in place of some of the face's H", "equation": "SiMe₃(NHSiMe₃) + H* → SiC₃H₉* + SiC₃H₁₁N", "notation": "A star marks what is bound to the surface.", "method": {"slab": "The slab was cut from a glass that the learned potential PET-MAD-S 1.6 quenched from the melt, and that r²SCAN+rVV10 relaxed to zero stress. Its lower part is held, and carries three split water molecules. That potential placed the water, and annealed the slab, and r²SCAN+rVV10 then chose among several forms. For this record DFT relaxed all but the 52 held atoms of the slab's 111 (Al₃₆H₁₄O₆₁), in a periodic cell of 10.36 by 10.70 Å at 90° (1.11 nm²) that is 27.5 Å high.", "dft": "Plane-wave PAW DFT, with a cutoff of 540 eV (around which the plane waves fade out), the Γ point alone, Gaussian smearing of 0.01 eV and a dipole correction. Each gas is one molecule in a box, at the same cutoff. Structures were converged on r²SCAN+rVV10's own forces, nearly always to 0.04 eV/Å, and to 0.1 unless a doubt says otherwise, by our optimiser, in which a learned potential only chooses the next point. Each energy is then a single point with a search for lower electronic states, magnetic ones included. The values in HSE06-D3(BJ), optB88-vdW, rev-vdW-DF2 and ωB97M-V are such single points on r²SCAN+rVV10's structures, and not those methods' own minima or saddles.", "form": "Its form is the product of a first reaction on the clean face: exchange of its NHSiMe₃ with the face's O–H. Our rule on r²SCAN+rVV10's rates picked it as the likeliest to last, of the forms that were calculated.", "search": "Molecules were added one at a time, from 333 starts in all, which the potential PET-MAD (PET-MAD-S 1.6, learned from r²SCAN without spin), with D3(BJ) added, relaxed and ranked. In that search each took the lowest site that was left, and the earlier ones kept theirs, though DFT may have preferred other sites at each coverage. The best were also annealed from 450 K with a second learned potential. At each listed coverage DFT took a few steps from the best few of each search, and relaxed the lowest. A lower packing may exist."}, "known_errors": ["This method's transition states missed our check against measurements: r²SCAN+rVV10 put 18 of 19, mostly of small molecules on silicon and metals, lower against the gas than experiments do, and was off by 0.38 eV on average (76% of their mean size, or 3.7 decades in a rate at 250 °C), and rev-vdW-DF2 by 0.30 eV (59%). A second check judged r²SCAN+rVV10's mean errors by pass marks that we fixed beforehand. Its measurements are mostly of small molecules, and its desorptions mostly of weakly bound ones, near 200 K. The 55 free-energy barriers to desorption from metals were 22% off, mostly too high, which passes, but is no better than guessing one value for all (rev-vdW-DF2 was 30% off, mostly too low, and misses). Without Au and Ag r²SCAN+rVV10's error is 32%, which would miss. The 31 on bare oxides and graphite were 18% off, which passes (rev-vdW-DF2 was 29% off, and misses). The 20 prefactors of desorption were 1.5 decades off, mostly too high, which only just passes, but is no better than guessing one value for all. The 16 free-energy barriers to a first reaction on metals were 26% off, mostly too low, which misses (rev-vdW-DF2 was 26% off, mostly too low, and misses). The 14 free-energy barriers to a layer's decomposition on metals were 51% off, mostly too high, which misses, and is no better than guessing one value for all (rev-vdW-DF2 was 50% off, and misses). The worst was four times too high, in a perfect layer that left its fragments no free site, and 3 more layers gave no value. The 10 chances that a precursor reacts at a collision were 4.2 decades off, too high in 8, which misses, and is no better than guessing one value for all (rev-vdW-DF2 was 4.0 decades off, too high in 8, and misses). About half of those references are our estimates from the dose that saturates a face, whereas the calculation is for its best site. The 12 chances that H₂ or CH₄ reacts at a collision with a metal were 1.6 decades off, too high in 12, which passes (rev-vdW-DF2 was 1.0 decades off, too high in 10, and passes). The 43 full layers' densities were 27% off, which misses. On metals the outcome was right for 42 of 43 molecules that react on heating, and 18 of 27 that leave whole, which misses. Another 5 of its slowest cases hadn't ended. No rate was checked for a precursor of Mo, Ru or Hf, on a native oxide, or for any precursor on a layer.", "Of 30 random early layers that were searched again, twice as hard and from another seed, 28 (nine on conductors) were compared in r²SCAN+rVV10, as the other two had since been given another form. The full layer's count changed in 10 (36%), by one molecule in seven and by two in three, so its density is rough. At the same coverage the mean energy of adding moved by 0.05 eV on average (4% of its mean size), either way. The first molecule's moved by over 0.1 eV in five, and by 0.69 eV (32%) at most.", "This is one patch of 1.1 nm² of one glass, whose sites differ from each other and from other patches'.", "Every molecule takes one form, that of the first on the clean face, and counts only if it lies about as close to the face as that. Later reactions, such as further bonds to the face or cross-links, are left out, as are the barriers to adding each molecule. The cell holds a whole number of molecules, so the density comes in steps of 0.90 per nm². A real layer has disorder and gaps that so small a cell can't show.", "Energies are electronic ones, extrapolated to no smearing, with no zero-point, thermal or entropy terms and no spin–orbit coupling. They hold for this slab and coverage, and the slab's size wasn't varied for this case.", "These are calculated steps on ideal slabs, and no forecast of whether or where a film grows, even where the methods agree. A rule that we built on such steps called 22 of 50 published cases of selective deposition rightly (44%), where always saying “no selectivity” gets 25.", "The Al₂O₃ slab isn't in its lowest form. The values here count from the slab as it was prepared, unless they say otherwise."], "coverages": {"about": "An energy of adding is the equation's, for each molecule that was added since the row before, and is negative where that is favourable. Heights are those of each molecule's top atom above the clean face's four highest heavy atoms. The hidden share and the widest opening (a circle's diameter) are of the molecules' van der Waals spheres, seen from straight above. The spacing is the mean distance to the nearest molecule's foot. Charges are Bader's, for each molecule's largest fragment. All but the energies are r²SCAN+rVV10's.", "in_order": [{"molecules": 0, "per_nm2": 0.0, "protons_on_the_face": {"O–H": 8}, "dipole_e_Å": -0.24, "levels_from_the_vacuum_eV": {"highest_filled": -6.72, "lowest_empty": -2.13}}, {"molecules": 1, "per_nm2": 0.9, "energy_of_adding_eV": {"r²SCAN+rVV10": -0.91, "rev-vdW-DF2": -0.84, "optB88-vdW": -0.97, "HSE06-D3(BJ)": -0.97, "ωB97M-V": -0.92}, "bonds_to_the_face": {"Si–O": {"for_each_molecule": 1.0, "mean_Å": 1.62}}, "heights_Å": [3.9], "spacing_Å": 10.4, "hidden_share": 0.26, "widest_opening_Å": 8.3, "charge_e": 0.83, "protons_on_the_face": {"O–H": 7}, "dipole_e_Å": -0.26, "levels_from_the_vacuum_eV": {"highest_filled": -6.5, "lowest_empty": -2.17}}, {"molecules": 2, "per_nm2": 1.8, "bonds_to_the_face": {"Si–O": {"for_each_molecule": 1.0, "mean_Å": 1.62}}, "heights_Å": [3.4, 3.6], "spacing_Å": 5.4, "hidden_share": 0.54, "widest_opening_Å": 4.9, "charge_e": 0.83, "protons_on_the_face": {"O–H": 6}, "dipole_e_Å": -0.29, "levels_from_the_vacuum_eV": {"highest_filled": -6.54, "lowest_empty": -2.2}}, {"molecules": 3, "per_nm2": 2.7, "is": "the full layer", "bonds_to_the_face": {"Si–O": {"for_each_molecule": 1.0, "mean_Å": 1.64}}, "heights_Å": [3.5, 3.6, 3.7], "spacing_Å": 4.9, "hidden_share": 0.77, "widest_opening_Å": 3.3, "charge_e": 0.84, "protons_on_the_face": {"O–H": 5}, "dipole_e_Å": -0.27, "levels_from_the_vacuum_eV": {"highest_filled": -6.38, "lowest_empty": -2.15}}, {"molecules": 4, "per_nm2": 3.6, "is": "one more than the full layer", "bonds_to_the_face": {"Si–O": {"for_each_molecule": 1.0, "mean_Å": 1.65}}, "heights_Å": [3.5, 3.6, 3.7, 3.9], "spacing_Å": 4.6, "hidden_share": 0.95, "widest_opening_Å": 1.6, "charge_e": 0.84, "protons_on_the_face": {"O–H": 4}, "dipole_e_Å": -0.33, "levels_from_the_vacuum_eV": {"highest_filled": -6.3, "lowest_empty": -2.25}}]}, "full_layer": {"criterion": "By our own criterion the layer is full once further molecules would each gain over 0.5 eV less than the first, on average. That is the least limit that we use.", "molecules": 3, "per_nm2": 2.7, "count_by_each_method_among_the_listed_coverages": {"r²SCAN+rVV10": 3, "rev-vdW-DF2": 3, "optB88-vdW": 3, "HSE06-D3(BJ)": 3, "ωB97M-V": 3}}, "values": [{"quantity": "the energy of adding the first molecule", "eV": {"r²SCAN+rVV10": -0.91, "rev-vdW-DF2": -0.84, "optB88-vdW": -0.97, "HSE06-D3(BJ)": -0.97, "ωB97M-V": -0.92}, "agreement": "The slab's 5 methods with dispersion agree on the sign, and span 0.13 eV, or 14% of r²SCAN+rVV10's value."}, {"quantity": "the mean energy of adding a molecule, up to the full layer", "eV": {"r²SCAN+rVV10": -0.88, "rev-vdW-DF2": -0.79, "optB88-vdW": -0.95, "HSE06-D3(BJ)": -0.94, "ωB97M-V": -0.93}, "agreement": "The slab's 5 methods with dispersion agree on the sign, and span 0.16 eV, or 18% of r²SCAN+rVV10's value."}], "structure": {"about": "The full layer as r²SCAN+rVV10 relaxed it, in Å, without the hydrogens on carbon. The vacuum lies along +z.", "cell_in_the_plane": [[10.36, 0.0], [-0.07, 10.7]], "molecules": ["Si 11.43 2.07 18.02; C 12.15 0.73 16.94; C 12.60 3.51 18.22; C 11.18 1.34 19.73", "Si 3.07 7.75 18.12; C 4.35 6.38 18.15; C 3.48 8.94 19.50; C 1.34 7.10 18.42", "Si 6.79 1.87 17.90; C 5.08 1.17 17.71; C 7.60 0.98 19.33; C 6.79 3.70 18.18"], "atoms_of_the_face_that_they_are_bonded_to": "O 7.62 1.55 16.48; O 10.05 2.55 17.33; O 3.11 8.51 16.68"}, "notes_on_the_results": {"doubts": ["By r²SCAN+rVV10 this form wouldn't be taken up in 100 s at 100 Pa and then stay for a second, between 100 and 300 °C, so the layer may not form."]}, "run_times": ["search for a layer's packing with the learned potential PET-MAD and D3(BJ), 5 runs (124 to 176 atoms): 432 to 835 s each on 32 vCPUs (AMD EPYC).", "r²SCAN+rVV10 relaxation, with the learned potential PET-MAD choosing the steps, 3 runs (111 to 135 atoms): 19 to 117 s each on 16 vCPUs (AMD EPYC).", "r²SCAN+rVV10 single point, with a search for lower electronic states, 7 runs (111 to 159 atoms): 44 to 74 s each on 16 vCPUs (AMD EPYC, Intel Xeon).", "anneals by molecular dynamics, and relaxations with a learned potential, and not DFT, 4 runs (123 to 159 atoms): 148 to 194 s each on one shared H100.", "r²SCAN+rVV10 start of a relaxation, with the learned potential PET-MAD choosing the steps, 20 runs (123 to 159 atoms): 35 to 104 s each on 16 vCPUs (AMD EPYC, Intel Xeon).", "r²SCAN+rVV10 relaxation of a molecule in the DFT code, with the learned potential PET-MAD choosing the steps, 2 runs (16 to 28 atoms): 49 to 58 s each on 8 vCPUs (AMD EPYC, Intel Xeon).", "r²SCAN+rVV10 single point of a molecule in the DFT code, with a search for lower electronic states, 2 runs (16 to 28 atoms): 48 to 50 s each on 8 vCPUs (AMD EPYC, Intel Xeon).", "search for a layer's weakest molecule with the learned potential PET-MAD and D3(BJ) (150 atoms): 164 s on 16 vCPUs (AMD EPYC).", "rev-vdW-DF2 single point, with a search for lower electronic states, 6 runs (111 to 159 atoms): 27 to 87 s each on 16 vCPUs (AMD EPYC, Intel Xeon).", "optB88-vdW single point, with a search for lower electronic states, 6 runs (111 to 159 atoms): 27 to 49 s each on 16 vCPUs (AMD EPYC, Intel Xeon).", "HSE06-D3(BJ) single point, with a search for lower electronic states, 6 runs (111 to 159 atoms): 15 to 17 s each on one H200.", "ωB97M-V single point, with a search for lower electronic states, 6 runs (111 to 159 atoms): 19 to 33 s each on one H200.", "rev-vdW-DF2 single point of a molecule in the DFT code, with a search for lower electronic states, 2 runs (16 to 28 atoms): 32 to 34 s each on 8 vCPUs (AMD EPYC).", "optB88-vdW single point of a molecule in the DFT code, with a search for lower electronic states, 2 runs (16 to 28 atoms): 35 to 48 s each on 8 vCPUs (AMD EPYC, Intel Xeon).", "HSE06-D3(BJ) single point of a molecule in the DFT code, with a search for lower electronic states (28 atoms): 15 s on one H200.", "ωB97M-V single point of a molecule in the DFT code, with a search for lower electronic states (28 atoms): 19 s on one H200.", "HSE06-D3(BJ) single point of a molecule in the DFT code, with a search for lower electronic states (16 atoms): 59 s on 8 vCPUs (Intel Xeon).", "ωB97M-V single point of a molecule in the DFT code, with a search for lower electronic states (16 atoms): 81 s on 8 vCPUs (AMD EPYC)."]}